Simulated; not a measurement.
{"formula": "La2NiTiO6", "space_group": "R-3", "property": "phonon spectrum", "method": {"name": "harmonic phonons by finite displacements in r²SCAN+U", "program": "Our DFT code for the forces and phonopy 4.13 for the dynamical matrices, with our own scripts for the force constants, their interpolation and the sums", "known_error": "In our tests of r²SCAN, 11 of 136 crystals with a measured structure had an imaginary mode, and in 7 crystals whose lowest mode was at 20i to 73i cm⁻¹, VASP's lay within 9 cm⁻¹ of it. Those tests had phonopy's usual interpolation, and not this one, which hasn't been tested against measurement. It's least sure for the softest sound waves, which it can make too stiff or too soft, above all in layers, chains or molecules."}, "notes": ["The force constants are from frozen waves at 8 distinct wavevectors, on a superlattice that is at least 11 Å across.", "Its magnetic state has less symmetry than its space group, as has any distortion that comes with it, which can split modes, and where it makes two kinds of one named point, the softer is listed.", "The LO–TO splitting is from Born charges and ε∞ found by perturbation theory in our DFT code with PBEsol+U, on the crystal as relaxed in PBEsol+U, with a U of 6.2 eV on Ni, so the longitudinal modes and the highest frequency are less sure than the rest.", "The zone's boundary is listed only where a wave doubles the cell.", "A negative frequency is an imaginary one.", "Wavevectors q are in the reciprocal axes of the conventional cell.", "The remaining notes are on the crystal's structure and ground state.", "In our tests on oxides of divalent Mn or Ni, the gap in r²SCAN with a U was mostly too narrow, by up to 1.8 eV.", "r²SCAN+U can choose the wrong magnetic order, or give one to a crystal that really has none."], "caution": "Some of these results are doubtful; see the notes after them.", "structure": {"cell": {"a": 5.596, "c": 13.395}, "sites": [["La", "6c", 0, 0, 0.2493], ["Ni", "3a", 0, 0, 0], ["Ti", "3b", 0, 0, 0.5], ["O", "18f", 0.0106, 0.4341, 0.2488]], "relaxed_in": "r²SCAN+U (U = 2.4 eV on Ni and 1.4 eV on Ti)", "starting_structure": "a calculated one from the Alexandria database"}, "values": {"has_imaginary_modes": null, "highest_frequency_cm-1": 729, "optical_frequencies_at_gamma_cm-1": [-3, 1, 97, 105, 151, 151, 172, 172, 230, 231, 260, 298, 298, 306, 342, 366, 366, 381, 414, 435, 435, 509, 509, 512, 557, 557, 729], "frequencies_at_zone_boundary_cm-1": {"q = (0, 1/2, 1)": [52, 77, 84, 99, 104, 117, 158, 166, 174, 205, 215, 219, 248, 257, 295, 307, 315, 341, 342, 383, 410, 420, 490, 498, 512, 522, 545, 562, 645, 708], "q = (1/2, 0, 1/2)": [70, 81, 82, 101, 101, 105, 134, 141, 165, 169, 234, 240, 248, 255, 260, 293, 311, 332, 360, 376, 397, 413, 482, 499, 511, 525, 536, 550, 694, 718], "q = (0, 0, 3/2)": [85, 88, 88, 99, 99, 122, 185, 185, 186, 186, 231, 244, 256, 256, 299, 300, 321, 357, 397, 397, 407, 407, 444, 448, 500, 500, 551, 551, 688, 709]}, "dispersion_cm-1": {"(ζ, 0, 0)": {"ζ = 0": [-3, 0, 0, 0, 1, 97, 105, 151, 172, 172, 183, 230, 235, 260, 298, 306, 325, 342, 366, 381, 414, 435, 435, 500, 509, 509, 514, 557, 675, 729], "ζ = 3/4*": [77, 81, 89, 98, 108, 123, 156, 167, 179, 182, 203, 243, 253, 269, 285, 303, 319, 342, 366, 382, 397, 415, 473, 486, 506, 512, 542, 554, 673, 714], "ζ = 3/2": [52, 77, 84, 99, 104, 117, 158, 166, 174, 205, 215, 219, 248, 257, 295, 307, 315, 341, 342, 383, 410, 420, 490, 498, 512, 522, 545, 562, 645, 708]}, "(ζ, ζ, 0)": {"ζ = 0": [-3, 0, 0, 0, 1, 97, 105, 151, 172, 172, 186, 230, 236, 260, 298, 306, 324, 342, 366, 381, 414, 435, 435, 502, 509, 509, 515, 557, 678, 729], "ζ = 1/24*": [-12, 17, 24, 25, 36, 99, 105, 151, 169, 171, 186, 231, 236, 260, 296, 307, 322, 342, 366, 381, 409, 435, 443, 502, 507, 510, 517, 557, 678, 729], "ζ = 1/3*": [65, 75, 83, 87, 106, 123, 147, 171, 173, 196, 215, 223, 242, 258, 290, 296, 303, 341, 354, 380, 403, 413, 485, 508, 512, 531, 533, 552, 672, 710], "ζ = 1/2": [52, 77, 84, 99, 104, 117, 158, 166, 174, 205, 215, 219, 248, 257, 295, 307, 315, 341, 342, 383, 410, 420, 490, 498, 512, 522, 545, 562, 645, 708]}, "(0, 0, ζ)": {"ζ = 0": [-3, 0, 0, 0, 1, 105, 151, 151, 172, 172, 183, 230, 231, 298, 298, 303, 306, 365, 366, 381, 399, 433, 435, 435, 509, 509, 556, 557, 654, 729], "ζ = 3/4*": [60, 61, 81, 81, 93, 108, 168, 169, 174, 175, 182, 244, 245, 283, 300, 300, 311, 372, 373, 375, 420, 429, 429, 442, 505, 505, 553, 554, 665, 725], "ζ = 3/2": [85, 88, 88, 99, 99, 122, 185, 185, 186, 186, 231, 244, 256, 256, 299, 300, 321, 357, 397, 397, 407, 407, 444, 448, 500, 500, 551, 551, 688, 709]}}, "density_of_states": {"bin_width_cm-1": 40, "percent_of_modes": [0, 7, 12, 6, 9, 6, 7, 9, 5, 7, 5, 1, 10, 8, 0, 0, 3, 3, 1], "percent_imaginary": "<0.1"}, "mean_frequency_cm-1": null, "zero_point_energy_meV_per_atom": null, "vibrational_entropy_J_per_K_mol_atoms": null, "isochoric_heat_capacity_J_per_K_mol_atoms": null}, "ground_state": {"method": "r²SCAN+U", "program": "our DFT code", "energy_above_hull_meV_per_atom": 7, "magnetic_order": "antiferromagnetic"}, "notes_on_the_results": {"notes": ["Those differ slightly, which adds to the error of any difference between the runs, and can by itself fail a check.", "For the interpolation, each force constant, apart from the dipoles' part, which is summed by Ewald's method, is shared among its pair's periodic images, with weights that fall as the seventh power of their distance, and the shares are then adjusted to meet Born and Huang's conditions of rotational invariance and zero stress. That leaves the modes at the superlattice's own wavevectors as they were calculated.", "It isn't settled whether any mode is imaginary. The lowest calculated mode is 3i cm⁻¹ at Γ. That mode's stiffness is within the calculation's noise of zero. It has 79% of its kinetic energy on O and 21% on La. O moves furthest.", "The optical frequencies at Γ are without the shift of the longitudinal modes, which takes none above the highest.", "The sums over the modes don't count as values, since they need every mode to be real, which is in doubt. With every imaginary mode taken as a real one of the same size, the sums over the zone give a mean frequency of 314 cm⁻¹, a zero-point energy of 58.4 meV per atom, and at 298 K an entropy of 22.5 and a heat capacity of 20.1 J/(K·mol of atoms). The lowest gap in the spectrum runs from 563 to 645 cm⁻¹.", "The forces are those of its calculated antiferromagnetic order at 0 K.", "The dispersion's lines are in the reciprocal axes of the conventional cell, and run from Γ up to the wave that doubles the primitive cell. A point with * is interpolated, which is least sure for the lowest branches, and can make a real mode imaginary, or an imaginary one real. At ζ = 0 the longitudinal modes have their shift for that direction. A mode with * that lies below the lowest calculated one may be the interpolation's own error. The moments make some equivalent directions unlike. Each line is only one of those, and its indices don't say which.", "The remaining notes are on the crystal's structure and ground state.", "The crystal lies 7 meV per atom above another structure of this formula, one from the Materials Project in space group P2_1/c."]}, "run_times": {"this_property": ["Our DFT code, r²SCAN+U single point, 143 runs (spin-polarised): from 26 s to 2.9 min (both of those: 20 atoms, 96 k-points) on 16 vCPUs, summing to 2.6 h.", "Our DFT code, r²SCAN+U single point, 8 runs (20 atoms, 96 k-points, spin-polarised): 53 to 81 s each on 16 vCPUs (AMD EPYC), summing to 9.9 min.", "Our DFT code, PBEsol+U single point (20 atoms, 32 k-points, spin-polarised): 21 s on 4 vCPUs (AMD EPYC).", "Our DFT code, PBEsol+U relaxation, 3 runs (20 atoms, spin-polarised): from 18 s (40 k-points, 4 steps) to 24 s (168 k-points, 2 steps) on 16 vCPUs (AMD EPYC), summing to 62 s.", "Our DFT code, PBEsol+U single point with band energies, 2 runs (20 atoms, 168 k-points, spin-polarised): 29 s (bands at 35 k-points) and 42 s (bands at 134 k-points) on 16 vCPUs (AMD EPYC).", "Our DFT code, PBEsol+U DFPT permittivity and Born charges with their ground state (20 atoms, 40 k-points, further k-points of its own for the field's response, spin-polarised): 74 s on 16 vCPUs (AMD EPYC).", "phonopy, phonon spectrum and thermal properties from given force constants (10 atoms): 6 s on 4 vCPUs (Intel Xeon).", "phonopy, phonon spectrum and thermal properties from given force constants (10 atoms): 36 s on 1 vCPU (Intel Xeon).", "phonopy, phonon density of states from given force constants (10 atoms): 14 s on 1 vCPU (Intel Xeon).", "phonopy, phonon dispersion from given force constants (10 atoms): 1 s on 1 vCPU (Intel Xeon).", "Together these used 45 vCPU-hours."]}}